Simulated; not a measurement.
{"material": "amorphous SiO₂/largely crystalline HfO₂ with an oxide layer of 75% Ge and 25% Pr", "family": "dipole layers between amorphous silica and largely crystalline hafnia", "design": {"dopant": "Ge", "codopant": "Pr", "share": 25}, "added_cations_1e14_per_cm2": {"Ge": 5.44, "Pr": 1.81}, "method": "Learned potentials made this structure. NEP89 quenched the two films, and PET-MAD relaxed them, and then, with every mass set to 25 u, melted the middle of the stack at 5000 K, held it at 3200 K for 4.5 ps, cooled it to 1400 K in 9 ps and then to 100 K, and relaxed it. r²SCAN in our DFT code at 500 eV (PAW, Γ point, dipole correction) then relaxed it for up to 12 steps, towards 0.12 eV/Å. Atoms tagged 0 stayed where the potentials put them, and those tagged 2 moved as one body. The undoped stacks' and crystalline oxides' values were calculated beforehand in our DFT code, with the same PAW files. A threshold shift is the vacuum step of a blank, which is the same stack with a layer of HfO₂, less this stack's. The learned potential is poor for open 4f shells, so it melted La in place of Pr, and only the DFT relaxation tells the two apart. There Pr is trivalent, with its 4f electrons held in the core, so their levels are left out of the gap.", "check_against_measurements": "This method missed its check: for six elements, differences between mean shifts were 0.32 V off, where 0.25 was allowed and predicting no change gives 0.44. That supports a large change's direction, and not its size. The other quantities are unchecked. No measured shift was compared for Ge. No measured shift was compared for Pr.", "limits": "There is no silicon channel, gate metal or fixed charge, and the layer was put at the interface by hand. The potentials have no explicit long-range electrostatics. PET-MAD's energies favour large dipoles more than r²SCAN's do, so it probably exaggerates differences between layers. The slab's free faces can set its gap. The melt's height is fixed by an assumed volume for each oxide, which the added thickness mostly repeats.", "note": "This is one small glass. Its step scatters from glass to glass by 0.6 to 1.2 V, depending on the layer, so only the mean of many is a prediction. A state's shares are as our DFT code divides it among the atoms, and another division would give other shares.", "caution": "Some of these results are doubtful; see the notes after them.", "zero_of_the_shifts": "The blank only adds HfO₂ to HfO₂, which should shift nothing, yet its vacuum step lies 0.26 ± 0.05 V from that of the stack with no layer, for an unknown cause. So the zero of these shifts is unsure by about that much, and those from the blank were mostly more negative than the measured ones. This layer's mean shift is negative from the blank and positive from the stack with no layer, so the calculation doesn't show which way it moves a threshold.", "threshold_shift_of_all_cells_V": {"mean": -0.194, "standard_error": 0.071, "cells": 126, "mean_from_the_stack_with_no_layer": 0.079}, "r2SCAN": {"vacuum_step_hafnia_less_silica_eV": -1.25, "slab_gap_eV": 3.853, "highest_filled_state_shares": {"Si": 0.0, "O": 0.94, "Hf": 0.05, "Ge": 0.0, "Pr": 0.0}, "lowest_empty_state_shares": {"Si": 0.04, "O": 0.62, "Hf": 0.04, "Ge": 0.25, "Pr": 0.05}, "threshold_shift_V": -0.123, "largest_force_left_eV_per_angstrom": 0.09, "dopants": {"Ge": {"effective_coordination_number": 3.96, "oxygen_bond_angstrom": 1.75, "share_of_its_oxygens_on_Si": 0.3, "share_of_its_oxygens_on_Hf": 0.4}, "Pr": {"effective_coordination_number": 3.71, "oxygen_bond_angstrom": 2.333, "share_of_its_oxygens_on_Si": 0.14, "share_of_its_oxygens_on_Hf": 0.57}}, "Si_O_Si_bridges": 44, "oxygens_on_one_Si": 8, "O_O_bonds": 0}, "structure_from_the_learned_potentials": {"cell_angstrom": [10.5, 10.5, 29.0], "elements": "Si Si Si O Si O Si O O O O Si Si Si Si O O Si O Si Si O O Si O Si O O Si O O Si O Si O Si Si O Si Si Si O O O O O O O O Si O O O O Si O O O O O O O O O O O O O O O O O O Hf Hf O O O O O O O O O Hf O O O O O O O O Hf O O O Hf O Hf O O Hf O Hf Hf Hf O O O Hf O O Hf Hf O O Hf O O Hf Hf O O O Hf Hf O O Hf Hf O Hf O O O O Hf Hf O O Hf O O O O Ge O O Ge O O Pr O O O O Ge O O O Ge O Ge Ge Pr O", "tags": "10111100011101110101110110100110100001000111000001010100100100000101011121111211211122212221211122121122112222222211222211212111121121211212122111111111111111111111111", "positions_angstrom": [[2.401, 6.827, 12.611], [4.583, 10.281, 6.101], [4.458, 6.344, 10.483], [0.115, 8.504, 10.17], [0.985, 9.116, 11.374], [8.36, 3.757, 10.028], [7.96, 3.932, 8.486], [3.571, 0.845, 5.343], [2.392, 4.998, 7.605], [2.521, 3.694, 12.886], [5.693, 6.967, 9.615], [8.46, 6.435, 11.965], [2.43, 1.911, 5.86], [4.126, 3.366, 13.121], [4.266, 3.305, 10.264], [3.421, 0.855, 10.04], [4.439, 0.126, 7.704], [1.707, 4.141, 11.518], [9.932, 1.533, 7.359], [9.079, 3.546, 11.448], [9.104, 0.534, 11.319], [3.945, 6.905, 11.949], [4.771, 2.489, 8.881], [3.769, 10.197, 11.147], [4.899, 4.779, 10.449], [3.667, 1.329, 8.505], [3.127, 6.553, 9.632], [2.744, 3.464, 5.431], [8.448, 7.494, 6.657], [9.357, 7.103, 13.114], [2.483, 9.301, 10.779], [3.612, 7.319, 6.388], [1.6, 5.738, 11.697], [7.721, 10.218, 5.919], [0.664, 5.128, 5.739], [2.115, 6.365, 8.436], [6.062, 6.389, 8.126], [8.809, 2.014, 11.982], [2.249, 4.91, 5.98], [8.604, 1.15, 8.213], [9.87, 1.815, 5.755], [2.63, 3.572, 10.294], [1.417, 8.146, 12.62], [8.945, 6.555, 10.392], [9.361, 3.34, 5.418], [0.924, 1.578, 5.29], [7.606, 2.42, 8.028], [9.434, 7.773, 7.935], [8.337, 8.736, 5.617], [9.98, 7.263, 9.373], [4.711, 6.505, 7.266], [4.652, 2.656, 11.742], [7.852, 10.403, 7.532], [7.956, 9.966, 11.741], [9.651, 4.77, 6.161], [9.295, 4.494, 7.734], [0.64, 6.213, 9.021], [6.132, 10.405, 5.574], [3.072, 6.178, 5.331], [8.473, 4.798, 12.309], [4.128, 8.732, 5.801], [7.008, 7.414, 7.351], [8.808, 6.131, 5.827], [6.715, 4.896, 8.116], [2.352, 7.602, 7.397], [2.495, 6.374, 14.141], [8.712, 0.802, 5.176], [5.237, 9.492, 11.014], [2.51, 1.845, 7.487], [9.049, 0.774, 9.715], [7.002, 7.218, 11.913], [0.21, 3.587, 11.386], [8.627, 1.647, 23.751], [3.066, 6.83, 19.739], [5.657, 8.425, 18.433], [7.635, 1.048, 17.729], [9.696, 3.656, 18.022], [8.596, 3.398, 21.796], [7.194, 1.489, 20.12], [0.788, 5.39, 16.147], [0.942, 8.633, 23.824], [2.327, 0.485, 15.148], [4.422, 5.122, 20.03], [1.919, 3.748, 17.869], [4.751, 5.135, 22.281], [8.63, 8.64, 23.76], [8.594, 10.387, 21.804], [9.759, 1.604, 20.144], [5.871, 3.389, 21.984], [3.381, 1.64, 23.763], [8.599, 6.898, 21.795], [3.962, 2.398, 14.419], [0.626, 6.892, 21.995], [2.983, 3.324, 19.64], [5.173, 4.507, 13.576], [5.22, 0.325, 15.417], [3.382, 8.631, 23.751], [7.34, 6.889, 23.377], [2.001, 10.05, 17.794], [10.006, 5.144, 22.282], [10.087, 1.548, 15.948], [6.467, 4.136, 16.446], [7.335, 3.393, 23.377], [3.347, 6.869, 21.803], [8.423, 7.048, 19.679], [3.167, 10.429, 19.646], [10.007, 8.638, 22.294], [3.341, 10.392, 21.806], [3.342, 3.38, 21.797], [3.38, 5.126, 23.757], [10.007, 1.641, 22.289], [0.94, 1.642, 23.819], [0.937, 5.141, 23.815], [7.338, 10.391, 23.385], [5.475, 4.99, 18.062], [1.796, 5.148, 19.937], [0.619, 3.391, 21.998], [2.091, 10.387, 23.394], [6.191, 8.636, 23.808], [0.62, 10.388, 22.011], [8.618, 3.253, 19.646], [5.838, 1.785, 18.665], [6.186, 5.14, 23.806], [4.487, 8.514, 20.159], [8.627, 5.148, 23.748], [2.695, 6.538, 16.103], [8.517, 0.04, 19.686], [6.798, 3.705, 18.989], [4.517, 1.659, 20.206], [2.09, 6.883, 23.388], [0.55, 8.599, 18.417], [1.959, 8.672, 19.894], [4.75, 1.64, 22.287], [9.772, 8.675, 20.116], [6.188, 1.646, 23.81], [2.079, 1.56, 19.656], [7.288, 8.861, 19.541], [4.758, 8.635, 22.284], [0.457, 5.16, 18.343], [5.866, 10.39, 22.0], [9.462, 5.194, 20.084], [2.091, 3.387, 23.386], [5.872, 6.885, 21.986], [1.775, 6.915, 18.024], [0.083, 10.437, 11.782], [9.682, 6.96, 18.082], [3.903, 0.659, 14.338], [9.588, 10.01, 17.91], [6.794, 6.5, 18.683], [5.895, 5.079, 15.096], [7.163, 6.218, 14.843], [4.873, 10.397, 18.358], [1.294, 2.932, 15.945], [4.3, 6.881, 18.09], [8.148, 10.125, 15.256], [3.624, 0.172, 12.705], [3.355, 8.422, 15.821], [6.59, 8.912, 12.02], [4.411, 3.179, 18.141], [6.018, 9.057, 13.654], [4.363, 5.435, 16.068], [8.889, 0.523, 16.601], [0.622, 8.525, 16.13], [2.067, 9.536, 16.115], [6.46, 9.578, 15.244], [9.287, 6.872, 15.309], [6.415, 8.505, 16.576]]}, "structure_after_r2SCAN": {"cell_angstrom": [10.5, 10.5, 29.0], "elements": "Si Si Si O Si O Si O O O O Si Si Si Si O O Si O Si Si O O Si O Si O O Si O O Si O Si O Si Si O Si Si Si O O O O O O O O Si O O O O Si O O O O O O O O O O O O O O O O O O Hf Hf O O O O O O O O O Hf O O O O O O O O Hf O O O Hf O Hf O O Hf O Hf Hf Hf O O O Hf O O Hf Hf O O Hf O O Hf Hf O O O Hf Hf O O Hf Hf O Hf O O O O Hf Hf O O Hf O O O O Ge O O Ge O O Pr O O O O Ge O O O Ge O Ge Ge Pr O", "tags": "10111100011101110101110110100110100001000111000001010100100100000101011121111211211122212221211122121122112222222211222211212111121121211212122111111111111111111111111", "positions_angstrom": [[2.374, 6.798, 12.57], [4.583, 10.281, 6.101], [4.451, 6.335, 10.477], [0.0, 8.456, 10.23], [0.909, 9.094, 11.386], [8.341, 3.729, 10.022], [7.96, 3.932, 8.486], [3.571, 0.845, 5.343], [2.392, 4.998, 7.605], [2.46, 3.64, 12.845], [5.682, 6.96, 9.607], [8.418, 6.416, 11.872], [2.43, 1.911, 5.86], [4.068, 3.302, 13.066], [4.234, 3.305, 10.24], [3.36, 0.845, 10.009], [4.439, 0.126, 7.704], [1.671, 4.126, 11.477], [9.932, 1.533, 7.359], [9.041, 3.525, 11.444], [9.035, 0.518, 11.324], [3.922, 6.896, 11.934], [4.771, 2.489, 8.881], [3.683, 10.161, 11.086], [4.879, 4.768, 10.44], [3.667, 1.329, 8.505], [3.126, 6.558, 9.626], [2.744, 3.464, 5.431], [8.448, 7.494, 6.657], [9.38, 7.124, 12.92], [2.372, 9.298, 10.711], [3.612, 7.319, 6.388], [1.573, 5.724, 11.641], [7.721, 10.218, 5.919], [0.664, 5.128, 5.739], [2.115, 6.365, 8.436], [6.062, 6.389, 8.126], [8.76, 2.002, 11.996], [2.249, 4.91, 5.98], [8.604, 1.15, 8.213], [9.87, 1.815, 5.755], [2.598, 3.579, 10.249], [1.431, 8.145, 12.617], [8.866, 6.463, 10.284], [9.361, 3.34, 5.418], [0.924, 1.578, 5.29], [7.606, 2.42, 8.028], [9.434, 7.773, 7.935], [8.337, 8.736, 5.617], [9.947, 7.227, 9.364], [4.711, 6.505, 7.266], [4.586, 2.597, 11.685], [7.852, 10.403, 7.532], [7.838, 9.992, 11.718], [9.651, 4.77, 6.161], [9.295, 4.494, 7.734], [0.642, 6.217, 9.022], [6.132, 10.405, 5.574], [3.072, 6.178, 5.331], [8.436, 4.788, 12.286], [4.128, 8.732, 5.801], [7.008, 7.414, 7.351], [8.808, 6.131, 5.827], [6.715, 4.896, 8.116], [2.352, 7.602, 7.397], [2.423, 6.269, 14.071], [8.712, 0.802, 5.176], [5.148, 9.461, 10.906], [2.51, 1.845, 7.487], [9.032, 0.773, 9.72], [6.969, 7.207, 11.832], [0.173, 3.562, 11.393], [8.366, 1.414, 23.531], [2.808, 6.605, 19.541], [5.407, 8.192, 18.256], [7.418, 0.82, 17.479], [9.548, 3.386, 17.794], [8.336, 3.165, 21.577], [6.959, 1.259, 19.886], [0.542, 5.229, 15.914], [0.682, 8.4, 23.605], [2.238, 0.414, 15.064], [4.178, 4.894, 19.812], [1.774, 3.641, 17.603], [4.49, 4.902, 22.061], [8.37, 8.407, 23.541], [8.333, 10.154, 21.585], [9.522, 1.37, 19.931], [5.61, 3.156, 21.765], [3.12, 1.407, 23.543], [8.339, 6.665, 21.576], [3.921, 2.334, 14.36], [0.366, 6.659, 21.776], [2.774, 3.124, 19.394], [5.13, 4.45, 13.431], [5.167, 0.233, 15.321], [3.122, 8.398, 23.531], [7.08, 6.656, 23.157], [1.788, 9.86, 17.64], [9.746, 4.911, 22.062], [9.885, 1.278, 15.673], [6.398, 4.014, 16.252], [7.075, 3.16, 23.157], [3.087, 6.636, 21.583], [8.187, 6.829, 19.459], [2.932, 10.239, 19.441], [9.746, 8.406, 22.074], [3.081, 10.159, 21.586], [3.082, 3.147, 21.577], [3.12, 4.894, 23.537], [9.747, 1.408, 22.069], [0.679, 1.409, 23.6], [0.677, 4.908, 23.595], [7.078, 10.158, 23.165], [5.29, 4.755, 17.84], [1.536, 4.926, 19.731], [0.358, 3.158, 21.779], [1.831, 10.154, 23.175], [5.931, 8.404, 23.589], [0.36, 10.156, 21.791], [8.41, 3.016, 19.415], [5.617, 1.542, 18.428], [5.925, 4.907, 23.586], [4.235, 8.275, 19.954], [8.367, 4.915, 23.528], [2.628, 6.39, 16.021], [8.273, -0.186, 19.476], [6.598, 3.462, 18.758], [4.285, 1.45, 19.975], [1.83, 6.65, 23.168], [0.33, 8.408, 18.236], [1.717, 8.456, 19.714], [4.49, 1.408, 22.067], [9.534, 8.439, 19.91], [5.928, 1.413, 23.59], [1.85, 1.379, 19.43], [7.066, 8.636, 19.307], [4.498, 8.402, 22.064], [0.225, 4.955, 18.123], [5.605, 10.157, 21.781], [9.221, 4.966, 19.839], [1.83, 3.154, 23.166], [5.612, 6.652, 21.766], [1.524, 6.722, 17.829], [-0.001, 10.404, 11.812], [9.442, 6.766, 17.855], [3.831, 0.599, 14.274], [9.402, 9.831, 17.74], [6.527, 6.286, 18.526], [5.874, 5.02, 14.933], [7.12, 6.165, 14.675], [4.637, 10.163, 18.166], [0.975, 2.825, 15.691], [4.017, 6.655, 17.875], [8.01, 9.734, 15.145], [3.532, 0.136, 12.637], [3.172, 8.294, 15.718], [6.498, 8.886, 11.918], [4.227, 2.956, 17.894], [5.79, 8.963, 13.503], [4.324, 5.334, 15.873], [8.713, 0.288, 16.397], [0.42, 8.45, 15.938], [1.883, 9.424, 15.945], [6.276, 9.361, 15.112], [9.28, 6.821, 15.133], [6.083, 8.264, 16.397]]}, "notes_on_the_results": {"known_limit": "Where our DFT code holds a lanthanide's 4f shell in the core, it uses pslibrary's PAW files with an added f projector. That projector was set by agreement with VASP, so a repeat in VASP isn't wholly independent. "}, "run_times": ["melt and quench of 2 cells with the learned potential PET-MAD, 64 runs (167 atoms): 2,354 to 7,652 s each on 4 vCPUs (AMD EPYC, Intel Xeon).", "r²SCAN relaxation in our DFT code, 128 runs (167 atoms): 115 to 1,089 s each on 16 vCPUs (AMD EPYC, Intel Xeon).", "HSE06 single point in our DFT code, 4 runs (167 atoms): 449 to 905 s each on 16 vCPUs (AMD EPYC, Intel Xeon)."]}